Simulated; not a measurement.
{"formula": "PbTiO3", "space_group": "R-3c", "property": "infrared spectrum", "method": {"name": "r²SCAN, from the harmonic vibrations at Γ and the Born charges", "program": "our DFT code", "known_error": "In our tests of r²SCAN on 200 measured infrared and Raman lines of 41 crystals, half of the frequencies were within 1.6% and nine in ten within 7%, soft ones worst, but no intensity was compared with a measurement."}, "notes": ["By symmetry, the optical modes are A1g + 4Eg, seen in Raman spectra alone; 3A2u + 5Eu, seen in infrared spectra alone; and 2A1u + 3A2g, seen in neither.", "Only a few kinds of bond are examined in naming a mode's motion, so it may also stretch others.", "The lines are at their harmonic, transverse frequencies, and a negative one is imaginary. Stability away from Γ wasn't calculated. Intensities are areas, averaged over directions and for a mole of the formula as it's written. A relative one has the largest as 100, and is null where symmetry forbids the line. Brackets give the direction of the field that is absorbed. Only the main shares of the kinetic energy are given.", "The values leave out spin–orbit coupling.", "The remaining notes are on the crystal's structure and ground state.", "A real form can lie above another if it is made at high pressure or temperature. DFT can also misrank two forms, as r²SCAN puts rutile above anatase, and hcp Co above bcc.", "The gap in r²SCAN is typically 20 to 30% too narrow, by our tests."], "caution": "Some of these results are doubtful; see the notes after them.", "structure": {"cell": {"a": 5.567, "c": 13.618}, "sites": [["Pb", "6a", 0, 0, 0.25], ["Ti", "6b", 0, 0, 0], ["O", "18e", 0.4816, 0, 0.25]], "relaxed_in": "r²SCAN", "starting_structure": "a calculated one from the Open Quantum Materials Database"}, "values": {"infrared_active_lines": 8, "strongest_line_cm-1": null, "as_calculated_for_the_unstable_structure": {"strongest_line_cm-1": null, "its_intensity_km_per_mol": null, "total_intensity_km_per_mol": 11825, "highest_polar_longitudinal_frequency_cm-1": 668, "lines": [{"frequency_cm-1": -172, "symmetry": "A2u (∥ c)", "relative_intensity": 49, "raman_active": false, "kinetic_energy": "O 78%, Ti 17%", "motion": "stretches Ti–O"}, {"frequency_cm-1": -170, "symmetry": "Eu (⊥ c)", "relative_intensity": 100, "raman_active": false, "kinetic_energy": "O 77%, Ti 19%", "motion": "stretches Ti–O"}, {"frequency_cm-1": 28, "symmetry": "Eg", "relative_intensity": null, "raman_active": true, "kinetic_energy": "O 94%"}, {"frequency_cm-1": 58, "symmetry": "A2g", "relative_intensity": null, "raman_active": false, "kinetic_energy": "Pb 99%"}, {"frequency_cm-1": 64, "symmetry": "Eg", "relative_intensity": null, "raman_active": true, "kinetic_energy": "Pb 93%"}, {"frequency_cm-1": 85, "symmetry": "A1g", "relative_intensity": null, "raman_active": true, "kinetic_energy": "O 100%"}, {"frequency_cm-1": 102, "symmetry": "A2u (∥ c)", "relative_intensity": 2, "raman_active": false, "kinetic_energy": "Ti 66%, Pb 26%"}, {"frequency_cm-1": 103, "symmetry": "Eu (⊥ c)", "relative_intensity": 3, "raman_active": false, "kinetic_energy": "Ti 65%, Pb 27%"}, {"frequency_cm-1": 247, "symmetry": "Eu (⊥ c)", "relative_intensity": 0, "raman_active": false, "kinetic_energy": "O 100%"}, {"frequency_cm-1": 259, "symmetry": "A1u", "relative_intensity": null, "raman_active": false, "kinetic_energy": "O 100%"}, {"frequency_cm-1": 378, "symmetry": "A2g", "relative_intensity": null, "raman_active": false, "kinetic_energy": "O 99%"}, {"frequency_cm-1": 381, "symmetry": "Eg", "relative_intensity": null, "raman_active": true, "kinetic_energy": "O 99%"}, {"frequency_cm-1": 398, "symmetry": "A1u", "relative_intensity": null, "raman_active": false, "kinetic_energy": "Ti 100%"}, {"frequency_cm-1": 399, "symmetry": "Eu (⊥ c)", "relative_intensity": 0, "raman_active": false, "kinetic_energy": "Ti 100%"}, {"frequency_cm-1": 436, "symmetry": "Eg", "relative_intensity": null, "raman_active": true, "kinetic_energy": "O 100%", "motion": "stretches Ti–O"}, {"frequency_cm-1": 478, "symmetry": "A2u (∥ c)", "relative_intensity": 5, "raman_active": false, "kinetic_energy": "O 99%", "motion": "stretches Ti–O"}, {"frequency_cm-1": 482, "symmetry": "Eu (⊥ c)", "relative_intensity": 9, "raman_active": false, "kinetic_energy": "O 99%", "motion": "stretches Ti–O"}, {"frequency_cm-1": 800, "symmetry": "A2g", "relative_intensity": null, "raman_active": false, "kinetic_energy": "O 100%", "motion": "stretches Ti–O"}]}}, "ground_state": {"method": "r²SCAN", "program": "our DFT code", "energy_above_hull_meV_per_atom": 29, "magnetic_order": "none"}, "repeats": [{"of": "the infrared spectrum", "report": ["Where the record gives no value, any figure that this repeat has for it isn't a value either.", "The force constants were calculated again, by displacements in VASP with r²SCAN, on the first calculation's structure, with no atom relaxed again. The highest mode lies at 798 cm⁻¹. The lowest lies at 173i."]}], "notes_on_the_results": {"notes": ["The mode at 170i cm⁻¹ would give the strongest line if its frequency were real. No line or strength counts as a value, since the structure is unstable.", "The Born charges, as means over directions and each element's atoms, are 3.85 for Pb, 7.08 for Ti and −3.65 for O. A line's dipole needn't follow from the mean Born charges, since their principal values run from −5.79 to −2.55 for O.", "An imaginary frequency means that in r²SCAN the crystal would distort along that vibration. Moving the atoms along the vibration at 172i cm⁻¹ would lower the space group to R3c.", "The remaining notes are on the crystal's structure and ground state.", "The crystal lies 29 meV per atom above another structure of this formula, a measured one (COD 2107521) in space group P4mm."]}, "run_times": {"this_property": ["Our DFT code, r²SCAN DFPT Γ-point phonons, permittivity and Born charges with their ground state (10 atoms, 5×5×5 k-mesh, further k-points of its own for the field's response): 24 s on 16 vCPUs (Intel Xeon)."]}}